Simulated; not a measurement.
{"material": "amorphous Nb₀.₉Si₀.₁O₂.₄₅ on 4H-SiC", "family": "amorphous insulators on GaN and silicon carbide", "design": {"channel": "4H-SiC", "host": "Nb", "guest": "Si", "share": 0.1, "nitrogen": 0}, "what": "one periodic stack of amorphous Nb₀.₉Si₀.₁O₂.₄₅ and 4H-SiC(0001), with two interfaces", "formula": "Nb24C120H24O78Si123", "method": "Quenched from the melt with the learned potential PET-MAD, and partly relaxed in r²SCAN with the channel's inner planes held. The barriers use this stack's line-up, HSE06 edges for the channel, and dielectric-dependent PBE0 edges for the vibrating glass. The channel is two mirrored halves, whose backs are capped with hydrogen and face each other across a gap.", "check_against_measurements": {"summary": "Barriers for holes were compared with 18 photoemission values from three groups, mostly of simple oxides on GaN. A change of insulator within one group's values was 0.63 eV off, against 1.03 eV for predicting no change, but among the metal oxides alone it was hardly better than predicting no change. Barriers for electrons failed the same check (1.6 eV off, no better than no change), and oxynitrides, the interface's own dipole and the other properties are unchecked.", "properties": {"barrier for holes": {"bar": "missed, with an error in a change of 0.63 eV, where 0.5 was allowed and predicting no change gives 1.03", "least_change_taken_as_resolved": "0.65 eV"}}, "failed": {"barrier for electrons": "an error in a change of 1.63 eV, against a bar of 0.50 and 1.60 for predicting no change"}}, "known_limit": "Against 12 measured cases on GaN and SiC, ten of this method's conduction edges were within about 0.8 eV, as often high as low. MgO's was about 3 eV too low, and that of an oxide of Al and Ti 1.5 eV too high. So a change in the barrier for electrons between insulators was no better than predicting none.", "caveats": ["By our own rule, a cell is partly crystallised if its cations' strongest Bragg peak is over half a perfect crystal's. Glassy ones have 0.15 to 0.4 of it, and some lie between.", "The hybrid's gaps of these glasses can miss those of real films by about 2 eV either way. Silica's is 9.9 eV against a measured 8.9 (Afanas'ev and Stesmans, 2000), and MgO's barriers on GaN are 2.3 eV for holes and 0.1 for electrons, against a measured 1.2 and 2.8 (Supardan and colleagues, 2019)."], "quench_ps": 13.8, "partly_crystallised": false, "strongest_bragg_peak_of_the_cations": 0.28, "barriers_ev": {"electrons": -0.548, "holes": 2.63}, "r2scan_gap_at_one_k_point_ev": 1.685, "largest_force_left_ev_angstrom": 0.702, "structure_from_learned_potential": {"lattice_angstrom": [[9.228, 5.328, 0.0], [-9.228, 5.328, 0.0], [0.0, 0.0, 48.105]], "sites_fractional": [["Si", 0.0073, 0.5069, 0.5692], ["Si", 0.1597, 0.8354, 0.5714], ["Si", 0.9983, 0.9995, 0.5719], ["Si", 0.1689, 0.341, 0.5705], ["Si", 0.3374, 0.6746, 0.5684], ["Si", 0.3368, 0.1768, 0.5711], ["Si", 0.502, 0.5063, 0.5685], ["Si", 0.6674, 0.8385, 0.5682], ["Si", 0.5004, 0.0047, 0.5687], ["Si", 0.6704, 0.342, 0.5701], ["Si", 0.8323, 0.6722, 0.5676], ["Si", 0.8344, 0.182, 0.5733], ["C", 0.1704, 0.6744, 0.5568], ["C", 0.3309, 0.0044, 0.5585], ["C", 0.166, 0.1705, 0.5585], ["C", 0.3343, 0.5057, 0.5562], ["C", 0.5012, 0.8387, 0.555], ["C", 0.5032, 0.3393, 0.5565], ["C", 0.6661, 0.6716, 0.5553], ["C", 0.8356, 0.0097, 0.5589], ["C", 0.6669, 0.173, 0.5572], ["C", 0.838, 0.5055, 0.5566], ["C", 0.9996, 0.8382, 0.5557], ["C", 0.0024, 0.3383, 0.5569], ["Si", 0.1671, 0.6682, 0.5174], ["Si", 0.3323, 0.0007, 0.5182], ["Si", 0.1661, 0.1669, 0.5184], ["Si", 0.3331, 0.5008, 0.5172], ["Si", 0.5, 0.8339, 0.5166], ["Si", 0.5006, 0.3339, 0.5175], ["Si", 0.6664, 0.6674, 0.5167], ["Si", 0.8344, 0.0027, 0.5185], ["Si", 0.6671, 0.1678, 0.5178], ["Si", 0.8342, 0.5006, 0.5174], ["Si", 0.0003, 0.8346, 0.5173], ["Si", 0.0001, 0.3334, 0.5178], ["C", 0.1667, 0.5, 0.5044], ["C", 0.3333, 0.8333, 0.5044], ["C", 0.1667, 1.0, 0.5044], ["C", 0.3333, 0.3333, 0.5044], ["C", 0.5, 0.6667, 0.5044], ["C", 0.5, 0.1667, 0.5044], ["C", 0.6667, 0.5, 0.5044], ["C", 0.8333, 0.8333, 0.5044], ["C", 0.6667, 1.0, 0.5044], ["C", 0.8333, 0.3333, 0.5044], ["C", 0.0, 0.6667, 0.5044], ["C", 0.0, 0.1667, 0.5044], ["Si", 0.1667, 0.5, 0.465], ["Si", 0.3333, 0.8333, 0.465], ["Si", 0.1667, 1.0, 0.465], ["Si", 0.3333, 0.3333, 0.465], ["Si", 0.5, 0.6667, 0.465], ["Si", 0.5, 0.1667, 0.465], ["Si", 0.6667, 0.5, 0.465], ["Si", 0.8333, 0.8333, 0.465], ["Si", 0.6667, 1.0, 0.465], ["Si", 0.8333, 0.3333, 0.465], ["Si", 0.0, 0.6667, 0.465], ["Si", 0.0, 0.1667, 0.465], ["C", 0.1667, 0.6667, 0.4519], ["C", 0.3333, 0.0, 0.4519], ["C", 0.1667, 0.1667, 0.4519], ["C", 0.3333, 0.5, 0.4519], ["C", 0.5, 0.8333, 0.4519], ["C", 0.5, 0.3333, 0.4519], ["C", 0.6667, 0.6667, 0.4519], ["C", 0.8333, 0.0, 0.4519], ["C", 0.6667, 0.1667, 0.4519], ["C", 0.8333, 0.5, 0.4519], ["C", 0.0, 0.8333, 0.4519], ["C", 0.0, 0.3333, 0.4519], ["Si", 0.1667, 0.6667, 0.4126], ["Si", 0.3333, 0.0, 0.4126], ["Si", 0.1667, 0.1667, 0.4126], ["Si", 0.3333, 0.5, 0.4126], ["Si", 0.5, 0.8333, 0.4126], ["Si", 0.5, 0.3333, 0.4126], ["Si", 0.6667, 0.6667, 0.4126], ["Si", 0.8333, 0.0, 0.4126], ["Si", 0.6667, 0.1667, 0.4126], ["Si", 0.8333, 0.5, 0.4126], ["Si", 0.0, 0.8333, 0.4126], ["Si", 0.0, 0.3333, 0.4126], ["C", 1.0, 0.5, 0.3997], ["C", 0.1667, 0.8333, 0.3997], ["C", 0.0, 0.0, 0.3997], ["C", 0.1667, 0.3333, 0.3997], ["C", 0.3333, 0.6667, 0.3997], ["C", 0.3333, 0.1667, 0.3997], ["C", 0.5, 0.5, 0.3997], ["C", 0.6667, 0.8333, 0.3997], ["C", 0.5, 1.0, 0.3997], ["C", 0.6667, 0.3333, 0.3997], ["C", 0.8333, 0.6667, 0.3997], ["C", 0.8333, 0.1667, 0.3997], ["Si", 1.0, 0.5, 0.3603], ["Si", 0.1667, 0.8333, 0.3603], ["Si", 0.0, 0.0, 0.3603], ["Si", 0.1667, 0.3333, 0.3603], ["Si", 0.3333, 0.6667, 0.3603], ["Si", 0.3333, 0.1667, 0.3603], ["Si", 0.5, 0.5, 0.3603], ["Si", 0.6667, 0.8333, 0.3603], ["Si", 0.5, 1.0, 0.3603], ["Si", 0.6667, 0.3333, 0.3603], ["Si", 0.8333, 0.6667, 0.3603], ["Si", 0.8333, 0.1667, 0.3603], ["C", 0.1667, 0.6667, 0.3472], ["C", 0.3333, 0.0, 0.3472], ["C", 0.1667, 0.1667, 0.3472], ["C", 0.3333, 0.5, 0.3472], ["C", 0.5, 0.8333, 0.3472], ["C", 0.5, 0.3333, 0.3472], ["C", 0.6667, 0.6667, 0.3472], ["C", 0.8333, 0.0, 0.3472], ["C", 0.6667, 0.1667, 0.3472], ["C", 0.8333, 0.5, 0.3472], ["C", 0.0, 0.8333, 0.3472], ["C", 0.0, 0.3333, 0.3472], ["H", 0.1667, 0.6667, 0.325], ["H", 0.3333, 0.0, 0.325], ["H", 0.1667, 0.1667, 0.325], ["H", 0.3333, 0.5, 0.325], ["H", 0.5, 0.8333, 0.325], ["H", 0.5, 0.3333, 0.325], ["H", 0.6667, 0.6667, 0.325], ["H", 0.8333, 0.0, 0.325], ["H", 0.6667, 0.1667, 0.325], ["H", 0.8333, 0.5, 0.325], ["H", 0.0, 0.8333, 0.325], ["H", 0.0, 0.3333, 0.325], ["Si", 0.0004, 0.5052, 0.999], ["Si", 0.1651, 0.8333, 0.0004], ["Si", 0.9985, 0.9983, 0.0013], ["Si", 0.1602, 0.3276, 0.9971], ["Si", 0.3428, 0.6774, 0.9963], ["Si", 0.3314, 0.1676, 0.0007], ["Si", 0.4993, 0.5013, 0.9998], ["Si", 0.6665, 0.8354, 0.0017], ["Si", 0.5029, 0.0002, 0.0001], ["Si", 0.6624, 0.3347, 0.999], ["Si", 0.8324, 0.6677, 0.0011], ["Si", 0.8343, 0.168, 0.9997], ["C", 0.1705, 0.6686, 0.0121], ["C", 0.3339, 0.0008, 0.012], ["C", 0.1659, 0.1665, 0.0133], ["C", 0.3306, 0.5011, 0.0102], ["C", 0.5012, 0.8359, 0.0142], ["C", 0.498, 0.3342, 0.0135], ["C", 0.6656, 0.6668, 0.0131], ["C", 0.8336, 0.0021, 0.014], ["C", 0.6673, 0.17, 0.0122], ["C", 0.831, 0.4991, 0.0129], ["C", 0.9994, 0.833, 0.0143], ["C", 0.9997, 0.337, 0.0119], ["Si", 0.1679, 0.6667, 0.0516], ["Si", 0.3333, 0.9998, 0.052], ["Si", 0.1668, 0.1672, 0.0523], ["Si", 0.3322, 0.5003, 0.0508], ["Si", 0.4996, 0.8334, 0.0525], ["Si", 0.4997, 0.3337, 0.0524], ["Si", 0.6663, 0.6664, 0.0524], ["Si", 0.8333, 0.0006, 0.0527], ["Si", 0.6671, 0.1675, 0.0519], ["Si", 0.8329, 0.4993, 0.0521], ["Si", 1.0, 0.8332, 0.0528], ["Si", 0.0003, 0.3345, 0.0516], ["C", 0.1667, 0.5, 0.0653], ["C", 0.3333, 0.8333, 0.0653], ["C", 0.1667, 1.0, 0.0653], ["C", 0.3333, 0.3333, 0.0653], ["C", 0.5, 0.6667, 0.0653], ["C", 0.5, 0.1667, 0.0653], ["C", 0.6667, 0.5, 0.0653], ["C", 0.8333, 0.8333, 0.0653], ["C", 0.6667, 1.0, 0.0653], ["C", 0.8333, 0.3333, 0.0653], ["C", 0.0, 0.6667, 0.0653], ["C", 0.0, 0.1667, 0.0653], ["Si", 0.1667, 0.5, 0.1047], ["Si", 0.3333, 0.8333, 0.1047], ["Si", 0.1667, 1.0, 0.1047], ["Si", 0.3333, 0.3333, 0.1047], ["Si", 0.5, 0.6667, 0.1047], ["Si", 0.5, 0.1667, 0.1047], ["Si", 0.6667, 0.5, 0.1047], ["Si", 0.8333, 0.8333, 0.1047], ["Si", 0.6667, 1.0, 0.1047], ["Si", 0.8333, 0.3333, 0.1047], ["Si", 0.0, 0.6667, 0.1047], ["Si", 0.0, 0.1667, 0.1047], ["C", 0.1667, 0.6667, 0.1178], ["C", 0.3333, 0.0, 0.1178], ["C", 0.1667, 0.1667, 0.1178], ["C", 0.3333, 0.5, 0.1178], ["C", 0.5, 0.8333, 0.1178], ["C", 0.5, 0.3333, 0.1178], ["C", 0.6667, 0.6667, 0.1178], ["C", 0.8333, 0.0, 0.1178], ["C", 0.6667, 0.1667, 0.1178], ["C", 0.8333, 0.5, 0.1178], ["C", 0.0, 0.8333, 0.1178], ["C", 0.0, 0.3333, 0.1178], ["Si", 0.1667, 0.6667, 0.157], ["Si", 0.3333, 0.0, 0.157], ["Si", 0.1667, 0.1667, 0.157], ["Si", 0.3333, 0.5, 0.157], ["Si", 0.5, 0.8333, 0.157], ["Si", 0.5, 0.3333, 0.157], ["Si", 0.6667, 0.6667, 0.157], ["Si", 0.8333, 0.0, 0.157], ["Si", 0.6667, 0.1667, 0.157], ["Si", 0.8333, 0.5, 0.157], ["Si", 0.0, 0.8333, 0.157], ["Si", 0.0, 0.3333, 0.157], ["C", 1.0, 0.5, 0.17], ["C", 0.1667, 0.8333, 0.17], ["C", 0.0, 0.0, 0.17], ["C", 0.1667, 0.3333, 0.17], ["C", 0.3333, 0.6667, 0.17], ["C", 0.3333, 0.1667, 0.17], ["C", 0.5, 0.5, 0.17], ["C", 0.6667, 0.8333, 0.17], ["C", 0.5, 1.0, 0.17], ["C", 0.6667, 0.3333, 0.17], ["C", 0.8333, 0.6667, 0.17], ["C", 0.8333, 0.1667, 0.17], ["Si", 1.0, 0.5, 0.2094], ["Si", 0.1667, 0.8333, 0.2094], ["Si", 0.0, 0.0, 0.2094], ["Si", 0.1667, 0.3333, 0.2094], ["Si", 0.3333, 0.6667, 0.2094], ["Si", 0.3333, 0.1667, 0.2094], ["Si", 0.5, 0.5, 0.2094], ["Si", 0.6667, 0.8333, 0.2094], ["Si", 0.5, 1.0, 0.2094], ["Si", 0.6667, 0.3333, 0.2094], ["Si", 0.8333, 0.6667, 0.2094], ["Si", 0.8333, 0.1667, 0.2094], ["C", 0.1667, 0.6667, 0.2225], ["C", 0.3333, 0.0, 0.2225], ["C", 0.1667, 0.1667, 0.2225], ["C", 0.3333, 0.5, 0.2225], ["C", 0.5, 0.8333, 0.2225], ["C", 0.5, 0.3333, 0.2225], ["C", 0.6667, 0.6667, 0.2225], ["C", 0.8333, 0.0, 0.2225], ["C", 0.6667, 0.1667, 0.2225], ["C", 0.8333, 0.5, 0.2225], ["C", 0.0, 0.8333, 0.2225], ["C", 0.0, 0.3333, 0.2225], ["H", 0.1667, 0.6667, 0.2447], ["H", 0.3333, 0.0, 0.2447], ["H", 0.1667, 0.1667, 0.2447], ["H", 0.3333, 0.5, 0.2447], ["H", 0.5, 0.8333, 0.2447], ["H", 0.5, 0.3333, 0.2447], ["H", 0.6667, 0.6667, 0.2447], ["H", 0.8333, 0.0, 0.2447], ["H", 0.6667, 0.1667, 0.2447], ["H", 0.8333, 0.5, 0.2447], ["H", 0.0, 0.8333, 0.2447], ["H", 0.0, 0.3333, 0.2447], ["O", 0.4518, 0.7719, 0.909], ["O", 0.3814, 0.7667, 0.7838], ["O", 0.836, 0.2236, 0.6059], ["O", 0.0442, 0.9329, 0.8649], ["O", 0.539, 0.4172, 0.6547], ["O", 0.9597, 0.1311, 0.8259], ["O", 0.5064, 0.4929, 0.9653], ["O", 0.6773, 0.5889, 0.6978], ["O", 0.2555, 0.1965, 0.6551], ["O", 0.1143, 0.0195, 0.9183], ["O", 0.0819, 0.6552, 0.8743], ["Nb", 0.384, 0.3485, 0.792], ["O", 0.806, 0.8017, 0.6536], ["O", 0.9926, 0.7079, 0.9213], ["O", 0.3519, 0.207, 0.6045], ["Nb", 0.6217, 0.3823, 0.6899], ["Si", 0.0057, 0.4956, 0.8885], ["O", 0.3858, 0.9883, 0.6653], ["Nb", 0.4732, 0.3294, 0.9439], ["O", 0.2616, 0.2502, 0.7618], ["O", 0.9895, 0.9925, 0.9677], ["Nb", 0.4152, 0.9112, 0.7525], ["O", 0.7997, 0.9134, 0.7115], ["O", 0.1852, 0.2284, 0.8658], ["O", 0.3544, 0.7542, 0.8445], ["Nb", 0.7426, 0.3857, 0.7659], ["O", 0.8563, 0.4122, 0.9053], ["Nb", 0.9575, 0.1107, 0.9417], ["O", 0.8857, 0.5861, 0.7727], ["Nb", 0.1013, 0.0869, 0.7428], ["Si", 0.511, 0.8456, 0.6147], ["O", 0.6955, 0.4006, 0.7295], ["Nb", 0.3946, 0.8201, 0.677], ["O", 0.0074, 0.3881, 0.6503], ["O", 0.6917, 0.364, 0.6041], ["Nb", 0.6992, 0.7659, 0.6868], ["O", 0.3395, 0.1768, 0.9658], ["O", 0.3143, 0.5355, 0.8707], ["Nb", 0.0982, 0.0762, 0.8372], ["O", 0.1683, 0.0418, 0.7112], ["Nb", 0.299, 0.7069, 0.8837], ["O", 0.4955, 0.5024, 0.6023], ["O", 0.9963, 0.5342, 0.965], ["Nb", 0.049, 0.7761, 0.7846], ["O", 0.3792, 0.7155, 0.9635], ["O", 0.5168, 0.9982, 0.9662], ["Nb", 0.9584, 0.7998, 0.6286], ["Nb", 0.1076, 0.8777, 0.8984], ["O", 0.4481, 0.2281, 0.6965], ["O", 0.822, 0.6808, 0.6009], ["Nb", 0.3882, 0.365, 0.6307], ["O", 0.6438, 0.8315, 0.602], ["O", 0.6139, 0.0626, 0.9171], ["O", 0.9898, 0.968, 0.6057], ["O", 0.5011, 0.9824, 0.6025], ["O", 0.7283, 0.3311, 0.6655], ["O", 0.4652, 0.0891, 0.7603], ["Nb", 0.2158, 0.3653, 0.8936], ["O", 0.3497, 0.3731, 0.9183], ["O", 0.2858, 0.2068, 0.8184], ["O", 0.607, 0.9348, 0.7495], ["O", 0.8138, 0.3349, 0.8063], ["O", 0.1292, 0.6894, 0.808], ["O", 0.0293, 0.5101, 0.6033], ["O", 0.3815, 0.5158, 0.8019], ["Nb", 0.77, 0.082, 0.7305], ["O", 0.1246, 0.8166, 0.6048], ["O", 0.113, 0.4368, 0.8103], ["O", 0.8401, 0.1589, 0.9658], ["O", 0.5118, 0.7395, 0.6919], ["Nb", 0.9414, 0.3083, 0.8265], ["O", 0.3162, 0.4792, 0.6491], ["O", 0.1504, 0.524, 0.9065], ["O", 0.6804, 0.2019, 0.8629], ["Nb", 0.1741, 0.5079, 0.6328], ["Nb", 0.2834, 0.6429, 0.812], ["O", 0.6353, 0.3331, 0.9649], ["O", 0.1962, 0.8342, 0.7606], ["O", 0.7938, 0.2473, 0.7545], ["O", 0.7023, 0.1146, 0.7007], ["O", 0.5333, 0.861, 0.6472], ["O", 0.2883, 0.8893, 0.8944], ["O", 0.3584, 0.8596, 0.7145], ["O", 0.987, 0.1642, 0.7346], ["O", 0.9976, 0.9175, 0.7614], ["Nb", 0.6747, 0.2335, 0.8983], ["O", 0.9873, 0.383, 0.8628], ["O", 0.8479, 0.6704, 0.9672], ["Si", 0.9935, 0.6794, 0.9541], ["O", 0.6599, 0.8333, 0.9681], ["O", 0.0965, 0.895, 0.6597], ["Nb", 0.838, 0.3947, 0.6313], ["O", 0.1888, 0.3673, 0.6046], ["O", 0.54, 0.2933, 0.9096], ["Nb", 0.2569, 0.0545, 0.6754], ["O", 0.5711, 0.3793, 0.784], ["O", 0.0319, 0.2404, 0.9104], ["O", 0.7825, 0.971, 0.9268], ["O", 0.1294, 0.2885, 0.9646], ["O", 0.3553, 0.6943, 0.6038], ["O", 0.1406, 0.819, 0.9665], ["Nb", 0.5655, 0.8893, 0.9411], ["O", 0.0723, 0.9238, 0.8116], ["O", 0.2351, 0.6751, 0.6593], ["O", 0.9046, 0.5879, 0.6402]]}, "structure_after_r2scan": {"lattice_angstrom": [[9.228, 5.328, 0.0], [-9.228, 5.328, 0.0], [0.0, 0.0, 48.105]], "sites_fractional": [["Si", 0.0091, 0.5024, 0.5692], ["Si", 0.1624, 0.8309, 0.5701], ["Si", 0.0002, 0.9953, 0.5716], ["Si", 0.1696, 0.3365, 0.5701], ["Si", 0.3386, 0.6704, 0.5684], ["Si", 0.3382, 0.172, 0.5706], ["Si", 0.5027, 0.5015, 0.569], ["Si", 0.6685, 0.8349, 0.5682], ["Si", 0.5012, 0.0004, 0.569], ["Si", 0.6716, 0.3376, 0.57], ["Si", 0.833, 0.6675, 0.5676], ["Si", 0.8361, 0.1768, 0.5725], ["C", 0.1717, 0.67, 0.5566], ["C", 0.3327, 0.0009, 0.5582], ["C", 0.1673, 0.1666, 0.5585], ["C", 0.3358, 0.5023, 0.5565], ["C", 0.5021, 0.8354, 0.5551], ["C", 0.5045, 0.3359, 0.5565], ["C", 0.6668, 0.6678, 0.5557], ["C", 0.8371, 0.0056, 0.559], ["C", 0.6674, 0.1686, 0.5573], ["C", 0.8394, 0.5019, 0.5568], ["C", 0.0004, 0.834, 0.5556], ["C", 0.0033, 0.3344, 0.5566], ["Si", 0.1674, 0.6672, 0.5173], ["Si", 0.3328, 0.0002, 0.518], ["Si", 0.1661, 0.1661, 0.5182], ["Si", 0.3336, 0.5004, 0.5173], ["Si", 0.5, 0.8334, 0.5167], ["Si", 0.5009, 0.3335, 0.5174], ["Si", 0.6663, 0.6666, 0.5169], ["Si", 0.8347, 0.0019, 0.5183], ["Si", 0.667, 0.167, 0.5178], ["Si", 0.8346, 0.5, 0.5174], ["Si", 0.0003, 0.8339, 0.5171], ["Si", 0.0002, 0.3328, 0.5176], ["C", 0.1667, 0.5, 0.5044], ["C", 0.3333, 0.8333, 0.5044], ["C", 0.1667, 1.0, 0.5044], ["C", 0.3333, 0.3333, 0.5044], ["C", 0.5, 0.6667, 0.5044], ["C", 0.5, 0.1667, 0.5044], ["C", 0.6667, 0.5, 0.5044], ["C", 0.8333, 0.8333, 0.5044], ["C", 0.6667, 1.0, 0.5044], ["C", 0.8333, 0.3333, 0.5044], ["C", 0.0, 0.6667, 0.5044], ["C", 0.0, 0.1667, 0.5044], ["Si", 0.1667, 0.5, 0.465], ["Si", 0.3333, 0.8333, 0.465], ["Si", 0.1667, 1.0, 0.465], ["Si", 0.3333, 0.3333, 0.465], ["Si", 0.5, 0.6667, 0.465], ["Si", 0.5, 0.1667, 0.465], ["Si", 0.6667, 0.5, 0.465], ["Si", 0.8333, 0.8333, 0.465], ["Si", 0.6667, 1.0, 0.465], ["Si", 0.8333, 0.3333, 0.465], ["Si", 0.0, 0.6667, 0.465], ["Si", 0.0, 0.1667, 0.465], ["C", 0.1667, 0.6667, 0.4519], ["C", 0.3333, 0.0, 0.4519], ["C", 0.1667, 0.1667, 0.4519], ["C", 0.3333, 0.5, 0.4519], ["C", 0.5, 0.8333, 0.4519], ["C", 0.5, 0.3333, 0.4519], ["C", 0.6667, 0.6667, 0.4519], ["C", 0.8333, 0.0, 0.4519], ["C", 0.6667, 0.1667, 0.4519], ["C", 0.8333, 0.5, 0.4519], ["C", 0.0, 0.8333, 0.4519], ["C", 0.0, 0.3333, 0.4519], ["Si", 0.1667, 0.6667, 0.4126], ["Si", 0.3333, 0.0, 0.4126], ["Si", 0.1667, 0.1667, 0.4126], ["Si", 0.3333, 0.5, 0.4126], ["Si", 0.5, 0.8333, 0.4126], ["Si", 0.5, 0.3333, 0.4126], ["Si", 0.6667, 0.6667, 0.4126], ["Si", 0.8333, 0.0, 0.4126], ["Si", 0.6667, 0.1667, 0.4126], ["Si", 0.8333, 0.5, 0.4126], ["Si", 0.0, 0.8333, 0.4126], ["Si", 0.0, 0.3333, 0.4126], ["C", 1.0, 0.5, 0.3997], ["C", 0.1667, 0.8333, 0.3997], ["C", 0.0, 0.0, 0.3997], ["C", 0.1667, 0.3333, 0.3997], ["C", 0.3333, 0.6667, 0.3997], ["C", 0.3333, 0.1667, 0.3997], ["C", 0.5, 0.5, 0.3997], ["C", 0.6667, 0.8333, 0.3997], ["C", 0.5, 1.0, 0.3997], ["C", 0.6667, 0.3333, 0.3997], ["C", 0.8333, 0.6667, 0.3997], ["C", 0.8333, 0.1667, 0.3997], ["Si", 1.0, 0.5, 0.3603], ["Si", 0.1667, 0.8333, 0.3603], ["Si", 0.0, 0.0, 0.3603], ["Si", 0.1667, 0.3333, 0.3603], ["Si", 0.3333, 0.6667, 0.3603], ["Si", 0.3333, 0.1667, 0.3603], ["Si", 0.5, 0.5, 0.3603], ["Si", 0.6667, 0.8333, 0.3603], ["Si", 0.5, 1.0, 0.3603], ["Si", 0.6667, 0.3333, 0.3603], ["Si", 0.8333, 0.6667, 0.3603], ["Si", 0.8333, 0.1667, 0.3603], ["C", 0.1667, 0.6667, 0.3472], ["C", 0.3333, 0.0, 0.3472], ["C", 0.1667, 0.1667, 0.3472], ["C", 0.3333, 0.5, 0.3472], ["C", 0.5, 0.8333, 0.3472], ["C", 0.5, 0.3333, 0.3472], ["C", 0.6667, 0.6667, 0.3472], ["C", 0.8333, 0.0, 0.3472], ["C", 0.6667, 0.1667, 0.3472], ["C", 0.8333, 0.5, 0.3472], ["C", 0.0, 0.8333, 0.3472], ["C", 0.0, 0.3333, 0.3472], ["H", 0.1667, 0.6667, 0.325], ["H", 0.3333, 0.0, 0.325], ["H", 0.1667, 0.1667, 0.325], ["H", 0.3333, 0.5, 0.325], ["H", 0.5, 0.8333, 0.325], ["H", 0.5, 0.3333, 0.325], ["H", 0.6667, 0.6667, 0.325], ["H", 0.8333, 0.0, 0.325], ["H", 0.6667, 0.1667, 0.325], ["H", 0.8333, 0.5, 0.325], ["H", 0.0, 0.8333, 0.325], ["H", 0.0, 0.3333, 0.325], ["Si", 0.9982, 0.5014, 0.0004], ["Si", 0.163, 0.8314, 0.0005], ["Si", 0.9937, 0.9982, 0.0], ["Si", 0.1564, 0.3274, 0.9975], ["Si", 0.3351, 0.672, 0.9983], ["Si", 0.3312, 0.1656, 0.0004], ["Si", 0.4976, 0.497, 0.9986], ["Si", 0.6633, 0.8332, 0.0001], ["Si", 0.5004, 0.9981, 0.0007], ["Si", 0.6621, 0.3327, 0.0007], ["Si", 0.8315, 0.6654, 0.0006], ["Si", 0.8305, 0.1701, 0.0015], ["C", 0.1672, 0.667, 0.013], ["C", 0.3315, 0.9987, 0.0122], ["C", 0.1635, 0.1648, 0.0121], ["C", 0.3291, 0.4983, 0.0098], ["C", 0.4988, 0.8324, 0.014], ["C", 0.496, 0.3326, 0.0136], ["C", 0.664, 0.6652, 0.0118], ["C", 0.8298, 0.0004, 0.0133], ["C", 0.6633, 0.1672, 0.0135], ["C", 0.8302, 0.4985, 0.0135], ["C", 0.9972, 0.834, 0.0133], ["C", 0.9988, 0.3359, 0.0132], ["Si", 0.1673, 0.6665, 0.0521], ["Si", 0.3328, 0.9995, 0.0521], ["Si", 0.166, 0.1664, 0.0518], ["Si", 0.3322, 0.4994, 0.051], ["Si", 0.4997, 0.8329, 0.0526], ["Si", 0.4991, 0.3334, 0.0525], ["Si", 0.6659, 0.6661, 0.0519], ["Si", 0.8324, 0.9997, 0.0524], ["Si", 0.6661, 0.1668, 0.0526], ["Si", 0.8326, 0.4993, 0.0524], ["Si", 0.9995, 0.8337, 0.0524], ["Si", 0.0004, 0.3344, 0.0522], ["C", 0.1667, 0.5, 0.0653], ["C", 0.3333, 0.8333, 0.0653], ["C", 0.1667, 1.0, 0.0653], ["C", 0.3333, 0.3333, 0.0653], ["C", 0.5, 0.6667, 0.0653], ["C", 0.5, 0.1667, 0.0653], ["C", 0.6667, 0.5, 0.0653], ["C", 0.8333, 0.8333, 0.0653], ["C", 0.6667, 1.0, 0.0653], ["C", 0.8333, 0.3333, 0.0653], ["C", 0.0, 0.6667, 0.0653], ["C", 0.0, 0.1667, 0.0653], ["Si", 0.1667, 0.5, 0.1047], ["Si", 0.3333, 0.8333, 0.1047], ["Si", 0.1667, 1.0, 0.1047], ["Si", 0.3333, 0.3333, 0.1047], ["Si", 0.5, 0.6667, 0.1047], ["Si", 0.5, 0.1667, 0.1047], ["Si", 0.6667, 0.5, 0.1047], ["Si", 0.8333, 0.8333, 0.1047], ["Si", 0.6667, 1.0, 0.1047], ["Si", 0.8333, 0.3333, 0.1047], ["Si", 0.0, 0.6667, 0.1047], ["Si", 0.0, 0.1667, 0.1047], ["C", 0.1667, 0.6667, 0.1178], ["C", 0.3333, 0.0, 0.1178], ["C", 0.1667, 0.1667, 0.1178], ["C", 0.3333, 0.5, 0.1178], ["C", 0.5, 0.8333, 0.1178], ["C", 0.5, 0.3333, 0.1178], ["C", 0.6667, 0.6667, 0.1178], ["C", 0.8333, 0.0, 0.1178], ["C", 0.6667, 0.1667, 0.1178], ["C", 0.8333, 0.5, 0.1178], ["C", 0.0, 0.8333, 0.1178], ["C", 0.0, 0.3333, 0.1178], ["Si", 0.1667, 0.6667, 0.157], ["Si", 0.3333, 0.0, 0.157], ["Si", 0.1667, 0.1667, 0.157], ["Si", 0.3333, 0.5, 0.157], ["Si", 0.5, 0.8333, 0.157], ["Si", 0.5, 0.3333, 0.157], ["Si", 0.6667, 0.6667, 0.157], ["Si", 0.8333, 0.0, 0.157], ["Si", 0.6667, 0.1667, 0.157], ["Si", 0.8333, 0.5, 0.157], ["Si", 0.0, 0.8333, 0.157], ["Si", 0.0, 0.3333, 0.157], ["C", 1.0, 0.5, 0.17], ["C", 0.1667, 0.8333, 0.17], ["C", 0.0, 0.0, 0.17], ["C", 0.1667, 0.3333, 0.17], ["C", 0.3333, 0.6667, 0.17], ["C", 0.3333, 0.1667, 0.17], ["C", 0.5, 0.5, 0.17], ["C", 0.6667, 0.8333, 0.17], ["C", 0.5, 1.0, 0.17], ["C", 0.6667, 0.3333, 0.17], ["C", 0.8333, 0.6667, 0.17], ["C", 0.8333, 0.1667, 0.17], ["Si", 1.0, 0.5, 0.2094], ["Si", 0.1667, 0.8333, 0.2094], ["Si", 0.0, 0.0, 0.2094], ["Si", 0.1667, 0.3333, 0.2094], ["Si", 0.3333, 0.6667, 0.2094], ["Si", 0.3333, 0.1667, 0.2094], ["Si", 0.5, 0.5, 0.2094], ["Si", 0.6667, 0.8333, 0.2094], ["Si", 0.5, 1.0, 0.2094], ["Si", 0.6667, 0.3333, 0.2094], ["Si", 0.8333, 0.6667, 0.2094], ["Si", 0.8333, 0.1667, 0.2094], ["C", 0.1667, 0.6667, 0.2225], ["C", 0.3333, 0.0, 0.2225], ["C", 0.1667, 0.1667, 0.2225], ["C", 0.3333, 0.5, 0.2225], ["C", 0.5, 0.8333, 0.2225], ["C", 0.5, 0.3333, 0.2225], ["C", 0.6667, 0.6667, 0.2225], ["C", 0.8333, 0.0, 0.2225], ["C", 0.6667, 0.1667, 0.2225], ["C", 0.8333, 0.5, 0.2225], ["C", 0.0, 0.8333, 0.2225], ["C", 0.0, 0.3333, 0.2225], ["H", 0.1667, 0.6667, 0.2447], ["H", 0.3333, 0.0, 0.2447], ["H", 0.1667, 0.1667, 0.2447], ["H", 0.3333, 0.5, 0.2447], ["H", 0.5, 0.8333, 0.2447], ["H", 0.5, 0.3333, 0.2447], ["H", 0.6667, 0.6667, 0.2447], ["H", 0.8333, 0.0, 0.2447], ["H", 0.6667, 0.1667, 0.2447], ["H", 0.8333, 0.5, 0.2447], ["H", 0.0, 0.8333, 0.2447], ["H", 0.0, 0.3333, 0.2447], ["O", 0.4286, 0.7047, 0.9087], ["O", 0.3717, 0.6587, 0.7868], ["O", 0.8394, 0.2155, 0.6055], ["O", 0.0164, 0.8659, 0.8663], ["O", 0.5511, 0.396, 0.6551], ["O", 0.9414, 0.0412, 0.8241], ["O", 0.503, 0.4797, 0.9642], ["O", 0.7111, 0.5581, 0.6982], ["O", 0.2729, 0.1761, 0.6557], ["O", 0.1962, 0.9864, 0.9129], ["O", 0.068, 0.5684, 0.8761], ["Nb", 0.3628, 0.2448, 0.7907], ["O", 0.8297, 0.7903, 0.6554], ["O", 0.9982, 0.6779, 0.9213], ["O", 0.3551, 0.195, 0.6043], ["Nb", 0.6314, 0.3506, 0.6892], ["Si", 0.0051, 0.4081, 0.8892], ["O", 0.3904, 0.9538, 0.6759], ["Nb", 0.4882, 0.3176, 0.9437], ["O", 0.2346, 0.1493, 0.7615], ["O", 0.9722, 0.998, 0.9654], ["Nb", 0.4069, 0.8116, 0.7573], ["O", 0.8397, 0.8731, 0.7167], ["O", 0.1822, 0.1544, 0.8616], ["O", 0.3739, 0.6951, 0.8436], ["Nb", 0.7294, 0.314, 0.7655], ["O", 0.8768, 0.3253, 0.911], ["Nb", 0.9448, 0.1296, 0.9437], ["O", 0.8796, 0.5052, 0.7757], ["Nb", 0.061, 0.9946, 0.743], ["Si", 0.5122, 0.8396, 0.615], ["O", 0.6971, 0.3487, 0.7297], ["Nb", 0.421, 0.7934, 0.6801], ["O", 0.0154, 0.3795, 0.6503], ["O", 0.6934, 0.3554, 0.6041], ["Nb", 0.7326, 0.7359, 0.6888], ["O", 0.3442, 0.1728, 0.9655], ["O", 0.2789, 0.4528, 0.8597], ["Nb", 0.0796, 0.9909, 0.8358], ["O", 0.155, 0.9968, 0.7098], ["Nb", 0.2917, 0.6415, 0.8806], ["O", 0.4971, 0.4918, 0.603], ["O", 0.9977, 0.5249, 0.9663], ["Nb", 0.0462, 0.6839, 0.7882], ["O", 0.3583, 0.7039, 0.9644], ["O", 0.5104, 0.9906, 0.9669], ["Nb", 0.9715, 0.7929, 0.6268], ["Nb", 0.1186, 0.8258, 0.8952], ["O", 0.4527, 0.2084, 0.697], ["O", 0.825, 0.6727, 0.6011], ["Nb", 0.3991, 0.3485, 0.6313], ["O", 0.6457, 0.8281, 0.6019], ["O", 0.5076, 0.9777, 0.9151], ["O", 0.9951, 0.9608, 0.6056], ["O", 0.4998, 0.9752, 0.6028], ["O", 0.7325, 0.2953, 0.6649], ["O", 0.453, 0.9883, 0.7649], ["Nb", 0.2222, 0.2979, 0.8885], ["O", 0.3746, 0.3406, 0.9116], ["O", 0.2717, 0.1026, 0.817], ["O", 0.6099, 0.8493, 0.7553], ["O", 0.7991, 0.2449, 0.8065], ["O", 0.1275, 0.6012, 0.8118], ["O", 0.0341, 0.502, 0.6034], ["O", 0.3627, 0.4077, 0.8026], ["Nb", 0.7511, 0.9998, 0.7345], ["O", 0.1306, 0.8083, 0.6037], ["O", 0.0986, 0.3475, 0.8102], ["O", 0.8329, 0.1798, 0.9679], ["O", 0.5467, 0.7039, 0.6885], ["Nb", 0.9279, 0.2215, 0.8261], ["O", 0.3147, 0.4497, 0.6492], ["O", 0.1634, 0.446, 0.9034], ["O", 0.6689, 0.1536, 0.8694], ["Nb", 0.1817, 0.4944, 0.6325], ["Nb", 0.2793, 0.545, 0.8167], ["O", 0.643, 0.3294, 0.9668], ["O", 0.1914, 0.7345, 0.7638], ["O", 0.7644, 0.1678, 0.7537], ["O", 0.6646, 0.9961, 0.7031], ["O", 0.5391, 0.8556, 0.6473], ["O", 0.2804, 0.8171, 0.882], ["O", 0.3681, 0.769, 0.7191], ["O", 0.9607, 0.093, 0.7467], ["O", 0.9982, 0.829, 0.762], ["Nb", 0.6716, 0.1623, 0.905], ["O", 0.9712, 0.294, 0.863], ["O", 0.8508, 0.6649, 0.9666], ["Si", 0.9955, 0.6678, 0.9545], ["O", 0.6521, 0.8312, 0.9659], ["O", 0.1156, 0.8762, 0.6573], ["Nb", 0.8419, 0.3801, 0.6303], ["O", 0.187, 0.3571, 0.6041], ["O", 0.5822, 0.275, 0.9145], ["Nb", 0.263, 0.0291, 0.6768], ["O", 0.5556, 0.2891, 0.7831], ["O", 0.0572, 0.1749, 0.9102], ["O", 0.7593, 0.022, 0.9249], ["O", 0.1177, 0.2927, 0.9645], ["O", 0.3571, 0.687, 0.6042], ["O", 0.1393, 0.8116, 0.9667], ["Nb", 0.5181, 0.8526, 0.9418], ["O", 0.0542, 0.8279, 0.8138], ["O", 0.2602, 0.6568, 0.661], ["O", 0.9053, 0.5704, 0.6397]]}, "definitions": "The barrier for holes is the channel's valence edge less the insulator's, and that for electrons is the insulator's conduction edge less the channel's. By our own rule, the glass's valence edge passes over one filled level for every 20 anions, which in oxides usually puts it 0.2 to 0.7 eV under the highest, and with nitrogen can put it further. Its conduction edge passes over up to as many empty levels that are spread over fewer than ten atoms.", "run_times": ["r²SCAN and HSE06 on the channel's crystal (8 atoms): 8 s on 16 vCPUs (Intel Xeon).", "melt, quench and vibrations of the glass with PET-MAD, 6 runs (100 atoms): 766 to 1,734 s each on 4 vCPUs (AMD EPYC, Intel Xeon).", "r²SCAN relaxation of the glass in the DFT code, 6 runs (100 atoms): 225 to 1,044 s each on 16 vCPUs (AMD EPYC, Intel Xeon).", "levels of the glass in the DFT code, once with HSE06 and twice with dielectric-dependent PBE0, 6 runs (100 atoms): 267 to 774 s each on 16 vCPUs (AMD EPYC, Intel Xeon).", "melt and quench of the insulator on the channel with PET-MAD, 10 runs (273 atoms): 707 to 6,303 s each on 16 vCPUs (AMD EPYC, Intel Xeon).", "r²SCAN relaxation of the stack in the DFT code, 10 runs (369 atoms): 244 to 943 s each on 16 vCPUs (AMD EPYC, Intel Xeon)."]}